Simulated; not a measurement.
{"formula": "Sc5Re2C7", "space_group": "Cmmm", "property": "plasma frequency and Fermi velocity", "method": {"name": "r²SCAN", "program": "The DFT code and BoltzTraP2 26.3.1", "known_error": "In our tests on 28 metals, its plasma frequencies missed the measured ones by 13% in the median and were mostly too high, most of all in the magnets Fe and FeSn, at 1.7 and 2.6 times the measured."}, "notes": ["BoltzTraP2 interpolated the bands from 531 irreducible k-points. The sums over the Fermi surface are at 300 K, without spin–orbit coupling. The plasma frequency is Drude's, unscreened. All electrons are taken to have one mean free path λ, which isn't calculated. Correlations that make electrons heavier are left out."], "values": {"plasma_frequency_eV": 2.99, "rms_fermi_velocity_1e5_m_per_s": 4.87, "resistivity_times_mean_free_path_1e-16_ohm_m2": 28.1, "lowest_plasma_frequency_eV": 1.2, "highest_plasma_frequency_eV": 3.94, "resistivity_times_mean_free_path_along_best_axis_1e-16_ohm_m2": 16.7, "resistivity_times_mean_free_path_along_worst_axis_1e-16_ohm_m2": 134}, "structure": {"cell": {"a": 7.772, "b": 13.658, "c": 3.215}, "sites": [["Sc", "2a", 0, 0, 0], ["Sc", "8q", 0.2105, 0.3717, 0.5], ["Re", "4i", 0, 0.2152, 0], ["C", "2b", 0.5, 0, 0], ["C", "4e", 0.25, 0.25, 0], ["C", "4g", 0.3269, 0, 0], ["C", "4j", 0, 0.1191, 0.5]], "relaxed_in": "r²SCAN", "starting_structure": "a calculated one from the Materials Project"}, "ground_state": {"method": "r²SCAN", "program": "dft", "energy_above_hull_meV_per_atom": 0, "magnetic_order": "none"}, "notes_on_the_results": {"notes": ["The plasma frequency is 3.94 eV along a, 3.16 along c and 1.20 along b, with a root mean square of 2.99. On their own k-mesh, these sums have 0.18 states per eV and atom at the Fermi level.", "The resistivity times λ is 16.7 × 10⁻¹⁶ Ω m² along a, 25.3 along c and 134 along b, with a harmonic mean of 28.1."]}, "run_times": {"this_property": ["r²SCAN single point with band energies, 5 runs (14 atoms, 240 k-points): from 9 s (bands at 86 k-points) to 32 s (bands at 531 k-points) on 16 vCPUs (AMD EPYC), summing to 85 s.", "BoltzTraP2, band interpolation and Boltzmann transport, 3 runs (14 atoms, 3 bands): from 3 s (86 irreducible k-points) to 4 s (531 irreducible k-points) on 4 vCPUs, summing to 10 s.", "Together these used 23 vCPU-minutes."]}}